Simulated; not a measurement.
{"material": "anatase TiO₂ with 4 Al for Ti and 2 O vacancies in 8 formula units, in the lowest arrangement found, stress-free", "wanted": "its permittivity, soft modes and gap, as a capacitor's dielectric", "series": ["anatase TiO₂ with n times 2 Al for Ti and 1 O vacancy, in the lowest arrangement found, stress-free: the share changes", "anatase TiO₂ with 4 M for Ti and 2 O vacancies in 8 formula units, in the lowest arrangement found, stress-free: M changes", "anatase TiO₂ with 4 Al for Ti in 8 formula units, made neutral, in the lowest arrangement found, stress-free: what makes it neutral changes"], "method": "Plane-wave PAW DFT in VASP 6.6.1 (a patched build, r10), at 0 K and without spin, in a neutral periodic cell, Ti₄Al₄O₁₄. It has a cutoff of 600 eV, mostly the GW potentials, a correction for Pulay stress, and 8 k-points, moved a quarter of a step off Γ. The learned potential PET-MAD relaxed all 194 distinct arrangements of the added and missing atoms. It then searched for distortions from 222 shaken starts, and PBEsol relaxed its lowest 5 minima and went on from the lowest. The arrangements had two searches, of which the second and longer favoured symmetric ones, and replaced the first only if PBEsol put it 3 meV per formula unit lower. As the cell repeats, its added Al atoms form endless rows of sites under 4 Å apart. Each functional relaxed the atoms and the lattice itself, and went on downhill wherever a vibration at Γ was unstable, alone or with a strain, whose stiffness was taken from the learned potential. So only distortions with this cell's period were tried. Force constants are by central differences: along all 63 directions in PBEsol, and along the soft and polar ones (15 in r²SCAN+rVV10 and 13 in the LDA) in the others, with PBEsol's between the rest. Optical permittivities and Born charges are by perturbation theory, which VASP doesn't have for meta-GGAs. So each permittivity that is labelled r²SCAN+rVV10 has that functional's structure and forces, but PBEsol's optical part and Born charges on that structure. For fields of 1 MV/cm, the atoms are relaxed at fixed strain under the field's forces on their zero-field Born charges, with the symmetry that the field leaves. Gaps are on a finer mesh through Γ. A hybrid's is for the r²SCAN+rVV10 structure, as PBEsol's gap there plus the hybrid's change from it on a coarse mesh. The dielectric-dependent hybrid is PBE0 with its share of exact exchange set to 1 over PBEsol's mean optical permittivity there.", "definitions": "Permittivities are relative and at fixed strain, for one domain with classical ions at 0 K, and have no part from moving walls, hopping defects or carriers. a, b and c are the conventional axes of the ideal anatase structure, as this cell deforms them. Where it shears them, values along a, b and c are along the three perpendicular directions that lie nearest to them. A mean is a third of the trace. A numerical range is for every force constant being 0.1 eV/Å² stiffer or softer, and a permittivity is given as over a value where a direction that carries a dipole is too flat to resolve. The permittivity between two fields is the change in electric displacement over the change in field, each applied to the relaxed cell. An axis's soft mode is the lowest transverse vibration that gives at least a tenth of the ions' permittivity along it, or else the one that gives most. Where several give about a tenth, a slight change in the forces can change which that is. A negative frequency is an imaginary one. A polar distortion is one that allows a polarisation which the ions on their ideal sites wouldn't, and may be only a dopant's off-centring. Shifts are from the nearest ideal sites, less the anions' mean shift. Their polarisation has no part from the electrons, and includes that of the atoms that move around a dopant or vacancy, which isn't ferroelectricity. Space groups hold within 0.012 Å, and coordinations are Hoppe's effective ones. A cell's framework is the bonds of the cations on Ti's sites, up to 1.3 times each one's mean length. The cell counts as its phase while it keeps most of the ideal framework's bonds, gains few others, and keeps roughly its shape, so it may be tilted, distorted, or rebuilt around a dopant.", "known_errors": ["Against measurements, where the first method is judged by marks that were set beforehand. In these checks alone, a cell with any polar distortion counts as having a 1/ε of 0, since none of the measured crystals is ferroelectric.", "1/ε of rutile, anatase, SnO₂ and GeO₂ at room temperature, in r²SCAN+rVV10, PBEsol and the LDA: 7 values are off by a mean 27%, 31% and 21%, or with signs −23%, −31% and −19% (mark 20%). That misses.", "1/ε of rutile, titanates and BaZrO₃ under 50 K, in r²SCAN+rVV10, PBEsol and the LDA: 6 values are off by a mean 32%, 49% and 31%, or with signs −27%, −49% and −2.7% (mark 20%). That misses.", "1/ε between undoped oxides or their axes, in r²SCAN+rVV10, PBEsol and the LDA: 20 changes are off by 23%, 24% and 26% of their mean size (mark 50%); the sign is right in 20, 20 and 20 of 20 (mark 80%). That passes. Scored again afterwards, with each polar cell's own permittivity: 20 changes are off by 24%, 26% and 26% of their mean size; the sign is right in 20, 19 and 20 of 20.", "1/ε with doping or alloying, in rutile, perovskites and MgO, where Al in rutile has only a sign, in r²SCAN+rVV10, PBEsol and the LDA: 7 changes are off by 132%, 122% and 136% of their mean size (mark 50%); the sign is right in 8, 5 and 7 of 10 (mark 80%). That misses. Scored again afterwards, with each polar cell's own permittivity: 7 changes are off by 62%, 72% and 63% of their mean size; the sign is right in 8, 6 and 7 of 10.", "SrTiO₃'s permittivity between ±1 MV/cm at room temperature, from a fit that is probably extrapolated, and which of two directions in rutile a field lowers more, in r²SCAN+rVV10, PBEsol and the LDA: 1 value is off by 39%, 54% and 17%, or with signs 39%, 54% and 17% (mark 30%); the sign is right in 1, 1 and 1 of 1 (mark 100%). That misses.", "Undoped oxides' soft modes at room temperature, in r²SCAN+rVV10, PBEsol and the LDA: 11 values are off by a mean 17%, 27% and 15%, or with signs −14%, −27% and −9% (mark 15%). That misses.", "Undoped oxides' lattice constants at room temperature, in r²SCAN+rVV10, PBEsol and the LDA: 12 values are off by a mean 0.2%, 0.3% and 1.2%, or with signs −0.2%, −0.3% and −1.2% (mark 0.5%). That passes.", "Undoped oxides' optical permittivity, which for the first method is PBEsol's on its structure, in r²SCAN+rVV10, PBEsol and the LDA: 7 values are off by a mean 15%, 16% and 15%, or with signs 15%, 16% and 15% (mark 10%). That misses.", "Undoped oxides' gaps, mostly optical ones, in HSE06, the dielectric-dependent hybrid, r²SCAN+rVV10, PBEsol and the LDA: 18 values are off by a mean 8%, 6%, 29%, 42% and 40%, or with signs −2.6%, 3.0%, −29%, −42% and −40% (mark 10%); 11 changes are off by 38%, 20%, 38%, 48% and 43% of their mean size (mark 50%); the sign is right in 10, 11, 10, 9 and 10 of 11 (mark 80%). That passes.", "A ferroelectric cell's permittivity is that of one frozen domain. So a dopant or strain that makes it more polar can lower it here, and yet raise it at room temperature, by bringing the Curie point nearer. No such permittivity has a check against measurements.", "A finer k-mesh moved a soft mode's force constant by up to 0.1 eV/Å² in rutile, anatase and SrTiO₃, which is about 3% of a permittivity of 100, and 30% of one of 1,000. Equivalent axes can differ by as much. Four cases were repeated whole on finer meshes, which moved their gaps by under 1%.", "In the first 63 repeats in Quantum ESPRESSO, with other potentials, PBEsol's 1/ε differed by a median 3%. Soft crystals differed more: KTaO₃'s permittivity was about 330 here and 2,500 there, and BaO's 109 and 75.", "A doped cell is one arrangement, and not an average over them. So the arrangement, and the cell's shape, can decide the sign of a change, and of a trend with the share.", "The learned potential slightly favours polar forms. Of the first 135 cells that were searched again from another seed, two ended lower, by 1 and 4 meV per formula unit. "], "doubts": ["Some of these results are doubtful; see the notes after them."], "static_permittivity_along_a_b_c": {"r²SCAN+rVV10": [11.6, 20.2, 16.8], "PBEsol": [11.4, 17.9, 16.5], "LDA": [11.4, 16.7, 16.1]}, "mean_static_permittivity": {"r²SCAN+rVV10": 16.2, "PBEsol": 15.3, "LDA": 14.7}, "principal_static_permittivities": {"r²SCAN+rVV10": [10.7, 15.9, 22.1], "PBEsol": [10.8, 16.3, 18.7], "LDA": [10.6, 15.2, 18.3]}, "optical_permittivity_along_a_b_c": {"PBEsol on the r²SCAN+rVV10 structure": [4.12, 4.19, 4.63], "PBEsol": [4.11, 4.17, 4.6], "LDA": [4.11, 4.21, 4.65]}, "along b (the most polarisable axis in PBEsol)": {"static_permittivity's_numerical_range": {"r²SCAN+rVV10": [18.9, 22.6], "PBEsol": [17.3, 18.8], "LDA": [16.2, 17.5]}, "permittivity_between_fields_of_±1_MV_per_cm": {"r²SCAN+rVV10": 20.4, "PBEsol": 17.9, "LDA": 16.7}, "energy_stored_in_each_field_J_per_cm3": {"r²SCAN+rVV10": [0.9, 0.83], "PBEsol": [0.75, 0.74], "LDA": [0.7, 0.69]}}, "soft_mode_along_a_b_c_per_cm": {"r²SCAN+rVV10": [61, 61, 492], "PBEsol": [283, 104, 301], "LDA": [73, 73, 308]}, "its_share_of_the_ions'_permittivity": {"r²SCAN+rVV10": [0.13, 0.21, 0.12], "PBEsol": [0.09, 0.15, 0.15], "LDA": [0.12, 0.13, 0.16]}, "the_cell's_lowest_and_highest_optical_vibration_per_cm": {"PBEsol": [78, 977]}, "gap_eV": {"r²SCAN+rVV10": 3.63, "PBEsol": 3.22, "LDA": 3.24, "HSE06": 4.93, "dielectric-dependent hybrid": 5.52}, "dielectric-dependent_hybrid's_share_of_exact_exchange": 0.232, "space_group": {"r²SCAN+rVV10": "P1, whose arrangement is itself polar", "PBEsol": "P1, whose arrangement is itself polar", "LDA": "P1, whose arrangement is itself polar"}, "a_b_c_A": {"r²SCAN+rVV10": [3.364, 3.694, 10.268], "PBEsol": [3.382, 3.706, 10.265], "LDA": [3.361, 3.656, 10.211]}, "angles_deg": {"r²SCAN+rVV10": [73.3, 90.1, 88.9], "PBEsol": [73.5, 90.1, 88.9], "LDA": [72.9, 90.0, 88.9]}, "volume_per_formula_unit_A3": {"r²SCAN+rVV10": 30.55, "PBEsol": 30.83, "LDA": 29.96}, "what_explains_them_in_r²SCAN+rVV10": {"by_element": {"Ti": {"mean_bond_A": 1.885, "shortest_bond_A": 1.716, "coordination": 4.7, "largest_shift_A": 0.65, "mean_PBEsol_born_charge_along_a_b_c_e": [4.14, 4.43, 5.38]}, "Al": {"mean_bond_A": 1.831, "shortest_bond_A": 1.763, "coordination": 4.7, "largest_shift_A": 0.6, "mean_PBEsol_born_charge_along_a_b_c_e": [3.37, 3.04, 3.18]}, "O": {"largest_shift_A": 1.2, "mean_PBEsol_born_charge_along_a_b_c_e": [-2.14, -2.13, -2.44]}}, "framework's_bonds": {"ideal": 42, "lost": 2, "new": 3}, "cations_on_the_sites_beside_each_anion_vacancy": ["Al Ti Ti", "Al Al Ti"], "valence_edge": {"over_the_mean_potential_at_the_oxygen_cores_eV": 121.97, "elements'_shares": {"O": 0.96}}, "conduction_edge": {"over_the_mean_potential_at_the_oxygen_cores_eV": 125.6, "elements'_shares": {"Ti": 0.92, "O": 0.07}}}, "changes": {"from": "anatase TiO₂, stress-free", "1000 over the mean static permittivity": {"r²SCAN+rVV10": 40.7, "PBEsol": 46.2, "LDA": 45.6, "methods_agree_on_the_sign": "yes"}, "the permittivity between fields of ±1 MV/cm along the most polarisable axis": {"r²SCAN+rVV10": -36.9, "PBEsol": -44.7, "LDA": -36.4, "methods_agree_on_the_sign": "yes"}, "the gap, in eV": {"r²SCAN+rVV10": 1.08, "PBEsol": 1.08, "LDA": 1.13, "HSE06": 1.24, "dielectric-dependent hybrid": 2.02, "methods_agree_on_the_sign": "yes"}}, "r²SCAN+rVV10_structure": {"cell_A": [[3.4, 3.685, 0.559], [3.328, -3.615, -0.57], [0.014, -1.414, -10.171]], "fractional_positions": {"Ti": "0.0754 0.4039 0.5140; 0.0593 0.9291 0.0042; 0.2726 0.7376 0.7397; 0.6942 0.8218 0.2169", "Al": "0.4950 0.9917 0.4998; 0.2802 0.2212 0.2368; 0.6803 0.3356 0.7102; 0.5058 0.4776 0.0056", "O": "0.9115 0.6303 0.3664; 0.9583 0.5857 0.6617; 0.8882 0.1173 0.8548; 0.5427 0.9885 0.3314; 0.4076 0.1274 0.0730; 0.2193 0.2116 0.4084; 0.3654 0.1017 0.6663; 0.9663 0.0859 0.1562; 0.4100 0.6397 0.5758; 0.2343 0.7064 0.9185; 0.5456 0.4884 0.8302; 0.7853 0.1763 0.5716; 0.8050 0.6606 0.0689; 0.3978 0.5617 0.1736"}}, "notes_on_the_results": {"doubts": ["From some starts the learned potential relaxed the anatase cell into another structure, which it put about 42 meV per formula unit lower, so that cell is probably only metastable.", "The anatase cell is partly rebuilt, since its framework has 3 bonds that the ideal phase lacks.", "The anatase cell is at the edge of what counts as that phase, since in r²SCAN+rVV10, PBEsol and the LDA its bonds or its shape have changed by more than the search itself allowed."]}, "run_times": ["a search with the learned potential PET-MAD (22 atoms): 418 s on 16 vCPUs (AMD EPYC).", "a search with the learned potential PET-MAD (22 atoms): 227 s on 32 vCPUs (AMD EPYC).", "PBEsol relaxation in VASP, 6 runs (22 atoms): 80 to 192 s each on 16 vCPUs (AMD EPYC, Intel Xeon).", "PBEsol forces on displaced atoms in VASP, 5 runs (22 atoms): 609 to 823 s each on 16 vCPUs (AMD EPYC, Intel Xeon).", "r²SCAN+rVV10 relaxation in VASP (22 atoms): 585 s on 16 vCPUs (AMD EPYC).", "PBEsol permittivity and Born charges by perturbation theory in VASP, 2 runs (22 atoms): 272 to 337 s each on 16 vCPUs (Intel Xeon).", "r²SCAN+rVV10 forces on displaced atoms in VASP, 6 runs (22 atoms): 354 to 911 s each on 16 vCPUs (AMD EPYC, Intel Xeon).", "LDA relaxation in VASP (22 atoms): 200 s on 16 vCPUs (AMD EPYC).", "LDA forces on displaced atoms in VASP, 2 runs (22 atoms): 112 to 592 s each on 16 vCPUs (AMD EPYC).", "r²SCAN+rVV10 relaxation under constant forces in VASP, 2 runs (22 atoms): 487 to 516 s each on 16 vCPUs (Intel Xeon).", "r²SCAN+rVV10 levels on a fine mesh in VASP (22 atoms): 284 s on 16 vCPUs (Intel Xeon).", "PBEsol relaxation under constant forces in VASP, 2 runs (22 atoms): 83 to 122 s each on 16 vCPUs (AMD EPYC).", "PBEsol levels on a fine mesh in VASP, 2 runs (22 atoms): 174 to 202 s each on 16 vCPUs (AMD EPYC).", "LDA permittivity and Born charges by perturbation theory in VASP (22 atoms): 252 s on 16 vCPUs (AMD EPYC).", "LDA relaxation under constant forces in VASP, 2 runs (22 atoms): 82 to 94 s each on 16 vCPUs (AMD EPYC, Intel Xeon).", "LDA levels on a fine mesh in VASP (22 atoms): 158 s on 16 vCPUs (AMD EPYC).", "HSE06 single point in VASP (22 atoms): 380 s on 32 vCPUs (Intel Xeon).", "dielectric-dependent hybrid single point in VASP (22 atoms): 310 s on 32 vCPUs (Intel Xeon).", "a relaxation with the learned potential PET-MAD (22 atoms): 66 s on 8 vCPUs (AMD EPYC)."]}